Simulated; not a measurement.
{"formula": "PbPa2MoO8", "space_group": "Cmmm", "property": "magnetic ground state among collinear orders", "method": {"name": "r²SCAN", "program": "dft", "known_error": "On insulators without a U in our tests, it told rightly whether a magnet has a net moment or is an antiferromagnet in 124 of 135, missed measured ordered moments by 0.4 μB on average, and gave an order to 9 of 22 that really have none. Its competing phases and elements may have used any of our builds. Put on one zero, their energies agreed within 0.13 meV per atom in nine of ten, but about one magnetic run in fifty ended in another state."}, "notes": ["The moments are spins alone, and a site's is that within a sphere whose radius is about 0.4 of its atom's shortest bond. That holds only a third to three quarters of a 4d or 5d ion's spin.", "The values with spin–orbit coupling rest on a further run, with no atom moved and the spins started along c. All the others leave it out.", "Few compounds of Pa have been made, so a missing competing phase is likelier than usual."], "caution": "Some of these results are doubtful; see the notes after them.", "values": {"magnetic_order": "antiferromagnetic", "kind_of_order_is_decided_in_this_method": true, "net_moment_μB_per_formula_unit": 0.0, "site_moments_μB": {"Mo": [1.05, -1.05]}, "with_spin_orbit": {"sizes_of_spin_moments_μB": {"Mo": 1.05}}, "without_it_on_the_same_k_points": {"sizes_of_spin_moments_μB": {"Mo": 1.05}}, "list_of_orders": [{"order": "the ground state's order (spins opposed in all of the Mo–Mo pairs at 5.02 Å and all at 7.12 Å)", "energy_meV_per_magnetic_atom": -2.4}, {"order": "spins opposed in none of the Mo–Mo pairs at 5.02 Å and all at 7.12 Å", "energy_meV_per_magnetic_atom": -1.0}, {"order": "spins opposed in all of the Mo–Mo pairs at 5.02 Å and none at 7.12 Å", "energy_meV_per_magnetic_atom": -0.9}, {"order": "parallel spins", "energy_meV_per_magnetic_atom": 0}]}, "structure": {"cell": {"a": 7.009, "b": 7.196, "c": 7.122}, "sites": [["Pb", "2a", 0, 0, 0], ["Pa", "4l", 0, 0.5, 0.2561], ["Mo", "2d", 0, 0, 0.5], ["O", "4i", 0, 0.3292, 0], ["O", "4j", 0, 0.3032, 0.5], ["O", "8o", 0.1961, 0, 0.2949]], "relaxed_in": "r²SCAN", "starting_structure": "a calculated one from the Alexandria database"}, "ground_state": {"method": "r²SCAN", "program": "dft", "energy_above_hull_meV_per_atom": 168}, "notes_on_the_results": {"notes": ["By their coarse meshes of k-points, the list's energies can be several meV off.", "Spins are opposed in all of the Mo–Mo pairs at 5.02 Å and in none at 7.01 Å.", "This is the lowest state found from seven collinear starts. The list's distances and energies, per Mo, are from rougher runs with fewer k-points, on the structure relaxed from parallel spins. With the full k-points, and relaxed only where that promised a gain, this state lies 2.3 meV per Mo below parallel spins. Relaxing this order promised next to no gain, so its structure is the one to which the parallel start relaxed. The list leaves out further states, from +0.8 up.", "Without a U, the gap in r²SCAN of a compound with moments on an open d shell can be several times too narrow."]}}